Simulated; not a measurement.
{"formula": "Ca5Ge3O11", "space_group": "P-1", "property": "point defect", "of": {"defect": "N on O's site", "site": ["O", "2i", 0.3658, 0.3414, 0.4237]}, "method": {"name": "HSE06 supercell at one k-point, with the atoms held where r²SCAN left them after a search in PBEsol, and corrected for its size", "program": "VASP 6.6.1, with our DFT code for the band gap and the permittivities, and pydefect 0.10.1 for the correction", "known_error": "Only two deep acceptors' levels were checked, which were 0.06 and 0.13 eV deeper than measured."}, "notes": ["Charges from +1 to −1 were calculated, in a supercell of 114 atoms whose images lie 10.9 Å apart. There, at one mean-value k-point, away from Γ, VASP relaxed twelve defect structures with PBEsol, and then, with r²SCAN, the best at each charge that the defect held. A relaxation stops, often at its first step in the second functional, once it is predicted to gain under 4 meV more in the first or 8 meV in the second, and that gain is counted. One that runs out of steps may have up to 50 meV left. The size correction (after Kumagai and Oba) uses a static permittivity of 8.8 to 12.8 by axis. Of three sites it is on the one that is lowest at a charge of −1, by 0.99 and 1.49 eV in PBEsol. Its other charges were started only there, and on another site its levels may differ. Of the eleven sites that O has, only three were calculated.", "Only the nearest neighbours are listed, so longer bonds may be left out.", "The remaining notes are on the crystal's structure and ground state.", "The gap in r²SCAN is typically 20 to 30% too narrow, by our tests."], "caution": "Some of these results are doubtful; see the notes after them.", "structure": {"cell": {"a": 6.96, "b": 6.981, "c": 11.019, "alpha": 85.45, "beta": 84.47, "gamma": 77.53}, "sites": [["Ca", "2i", 0.0032, 0.0325, 0.2431], ["Ca", "2i", 0.0747, 0.4506, 0.7536], ["Ca", "2i", 0.2887, 0.7009, 0.0044], ["Ca", "2i", 0.318, 0.6743, 0.4931], ["Ca", "2i", 0.4596, 0.0947, 0.7681], ["Ge", "2i", 0.1939, 0.1828, 0.4636], ["Ge", "2i", 0.2059, 0.2142, 0.0159], ["Ge", "2i", 0.4542, 0.4263, 0.2675], ["O", "2i", 0.0107, 0.6859, 0.8946], ["O", "2i", 0.0251, 0.7118, 0.6051], ["O", "2i", 0.1319, 0.1533, 0.8766], ["O", "2i", 0.1645, 0.1579, 0.621], ["O", "2i", 0.248, 0.5779, 0.2117], ["O", "2i", 0.2834, 0.9664, 0.3873], ["O", "2i", 0.2924, 0.9941, 0.1025], ["O", "2i", 0.3658, 0.3414, 0.4237], ["O", "2i", 0.3742, 0.3612, 0.9633], ["O", "2i", 0.3991, 0.7788, 0.7956], ["O", "2i", 0.4085, 0.4274, 0.6696]], "relaxed_in": "r²SCAN", "starting_structure": "a measured one from the Crystallography Open Database"}, "values": {"host_band_gap_eV": 5.19, "stable_charges": [1, 0, -1], "transition_levels": [{"charges": "+1/0", "above_valence_band_eV": 0.21, "below_conduction_band_eV": 4.98}, {"charges": "0/-1", "above_valence_band_eV": 1.52, "below_conduction_band_eV": 3.67}]}, "ground_state": {"method": "r²SCAN", "program": "our DFT code", "energy_above_hull_meV_per_atom": 10, "magnetic_order": "none"}, "notes_on_the_results": {"notes": ["VASP then ran HSE06 on three of the defect's structures and on the perfect cell, with the atoms held. Those are the states that were stable in r²SCAN or might become so, and the hybrid hasn't tested any other charge. The valence-band top is the perfect cell's highest level, moved by r²SCAN's step from its k-point to the true top, and the gap of 5.2 eV is HSE06's by our DFT code.", "As the Fermi level rises through the gap, the defect's charge goes from +1 to 0, then −1. (+1/0) lies 0.21 eV above the valence-band top and 4.98 eV below the conduction-band bottom. (0/−1) lies 1.52 eV above the valence-band top and 3.67 eV below the conduction-band bottom.", "Counting from the valence-band top, the study from r²SCAN's energies, in the same gap, has (+1/0) at 0.01 eV; (0/−1) at 1.60 eV.", "At a charge of −1, it has 2 Ge at 1.78 to 1.82 Å and 2 Ca at 2.37 Å, where O had 2 Ge at 1.80 to 1.87 Å and 2 Ca at 2.45 Å. At a charge of 0, with one unpaired electron and 74% of the atoms' spin on one N, it has 2 Ge at 1.85 to 1.90 Å and 2 Ca at 2.45 to 2.73 Å, where O had 2 Ge at 1.80 to 1.87 Å and 2 Ca at 2.45 Å, and lies 0.3 Å off the site. At a charge of +1, it has 1 O at 1.59 Å, 2 Ge at 1.88 Å and 1 Ca at 2.60 Å, where O had 2 Ge at 1.80 to 1.87 Å and 2 Ca at 2.45 Å (of which 1 Ca is now 3.35 Å away), and lies 0.6 Å off the site, and one O atom has moved 1.3 Å towards the defect's site.", "In the study in r²SCAN, the last hole at a charge of +1 is bound hardly more deeply, if at all, than one that traps itself in the perfect crystal, which gains 1.06 eV with its self-interaction avoided. So it may belong or pass to the host, and that charge may not be stable. HSE06 often makes so wide a gap too narrow, by a few tenths of an eV or, in the widest, by over 2 eV, so levels may lie further from one edge or both than is given, and one just inside the true gap may be missed."]}, "run_times": {"this_property": ["Our DFT code, r²SCAN single point (38 atoms, 18 k-points): 9 s on 16 vCPUs (AMD EPYC).", "Our DFT code, HSE06 single point with band energies (38 atoms, 12 k-points, bands at 2 k-points): 4.3 min on 16 vCPUs (AMD EPYC).", "Our DFT code, r²SCAN single point with band energies (38 atoms, 48 k-points, bands at 4 k-points): 20 s on 16 vCPUs (AMD EPYC).", "Our DFT code, r²SCAN DFPT Γ-point phonons, permittivity and Born charges with their ground state (38 atoms, 18 k-points, further k-points of its own for the field's response): 2.5 min on 16 vCPUs (AMD EPYC).", "pydefect, finite-size charge corrections, 13 runs: 2 to 4 s each on 4 vCPUs, summing to 38 s.", "Its runs, timed or not, include those on the perfect crystal, and the semilocal search for the defect's structures."]}}